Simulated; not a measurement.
{"formula": "NaLiY2Cl8", "space_group": "Cmmm", "property": "spin–orbit splittings at the band edges", "method": {"name": "r²SCAN with spin–orbit coupling", "program": "dft", "known_error": "In our tests on 11 semiconductors with no atom heavier than tellurium, r²SCAN's split-off energies were typically 5% under the measured ones (in Carrier and Wei, arXiv:cond-mat/0403409), while its gaps are usually too narrow, and its spin splittings have had only one test against measurement (Sakano et al., arXiv:1205.3005)."}, "notes": ["The bands, and so the gap, were made self-consistent with spin–orbit coupling, with no atom moved.", "The crystal has an inversion, which with time reversal keeps every level twofold, so no band's spins are split.", "The remaining notes are on the crystal's structure and ground state.", "The gap of a halide in r²SCAN+rVV10 is typically 25 to 35% too narrow, by our tests."], "values": {"r²SCAN_gap_without_the_coupling_eV": 4.37, "r²SCAN_gap_with_the_coupling_eV": 4.37, "valence_top_at": "Γ", "conduction_bottom_at": "Γ", "valence_spin_splitting_meV": 0, "valence_spin_splitting_coefficient_α_eV_Å": 0, "conduction_spin_splitting_meV": 0, "conduction_spin_splitting_coefficient_α_eV_Å": 0}, "structure": {"cell": {"a": 8.591, "b": 9.021, "c": 8.028}, "sites": [["Na", "2a", 0, 0, 0], ["Li", "2d", 0, 0, 0.5], ["Y", "4l", 0, 0.5, 0.254], ["Cl", "4i", 0, 0.3079, 0], ["Cl", "4j", 0, 0.3012, 0.5], ["Cl", "8o", 0.199, 0, 0.265]], "relaxed_in": "r²SCAN+rVV10", "starting_structure": "a calculated one from the Alexandria database"}, "ground_state": {"method": "r²SCAN+rVV10", "program": "dft", "energy_above_hull_meV_per_atom": 30, "magnetic_order": "none"}, "notes_on_the_results": {"notes": ["Without the coupling, neither edge is a threefold level that lies clear of the other bands, so no split-off energy is given."]}, "run_times": {"this_property": ["r²SCAN single point, 2 runs (12 atoms): 11 s (32 k-points) and 21 s (128 k-points) on 4 vCPUs (Intel Xeon).", "r²SCAN single point with band energies, 2 runs (12 atoms, 32 k-points): 11 s (bands at 4 k-points) and 25 s (bands at 57 k-points) on 4 vCPUs (Intel Xeon).", "r²SCAN+SOC single point with band energies (12 atoms, 32 k-points, with a search for the band edges over many further k-points): 12 s on 16 vCPUs (Intel Xeon).", "Together these used 7.7 vCPU-minutes."]}}